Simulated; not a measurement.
{"material": "amorphous Si₈₅B₁₅ oxide", "family": "silicate glasses and oxynitrides", "design": {"base": "Si", "second": "B", "second_percent": 15, "third": null, "third_percent": 0, "fourth": null, "fourth_percent": 0, "nitrogen": 0}, "nominal_atomic_percent": {"B": 5.13, "O": 65.81, "Si": 29.06}, "method": "One cell of this glass, which learned potentials quenched from the melt and DFT then relaxed. One cell's values scatter about the glass's. Springs kept the hot anions from pairing. So fast a quench leaves more disorder than a real glass has, and the composition may really crystallise or unmix. VASP then calculated the cells in r²SCAN+rVV10 at one k-point, without spin. A cell counts as relaxed if no force is over 0.15 eV/Å. A learned potential proposes how the ions follow a strain or a field, and directions in which it slides are pinned. That can leave one cell's modulus a fifth too high. The moduli are Voigt's averages, an upper bound. Neighbours are counted within 1.32 times the cation's usual distance to its three nearest anions, and their means are over the cations. The mean bond length averages each kind of bond's median. The formation energy is from the elements' crystals and molecules, whose runs had their own cutoff and k-meshes, with no correction. The electrons' responses are plain r²SCAN's. The spectrum is of independent electrons on a finer mesh, with the empty bands raised by HSE06's shift. Tauc's line is fitted where α is 30,000 to 200,000 per cm, and no gap is given where it ends well below the cells' lowest transitions. The index is at 633 nm, from ε∞ in a finite field, with that spectrum's dispersion.", "check_against_measurements": {"summary": "Against measurements on dense films and bulk glasses of oxides and oxynitrides, this method's mean error, and its root-mean-square error in a change, were: density 1% low and 5% (45 cases); Young's modulus 18% low and 21% (29 cases); index 1% high and 3% (34 cases); dielectric constant κ 3% low and 37% (76 cases); Tauc gap 13% low and 23% (31 cases, and 1 with no value). Over amorphous materials of all sorts, they were 1% high and 2% for 50 bond lengths, and 1% high and 13% for 53 coordination numbers. No formation energy or thermal conductivity was compared.", "properties": {"density": {"bar": "met", "least_change_taken_as_resolved": "12%"}, "Young's modulus": {"bar": "missed, with an error in a change of 21% (23% among films), against a bar of 11% and 64% for predicting no change", "least_change_taken_as_resolved": "26%"}, "refractive index": {"bar": "missed, with an error in a change of 4.1% among films, against a bar of 3.5% and 19% for predicting no change", "least_change_taken_as_resolved": "7%"}, "dielectric constant κ": {"bar": "missed, with an error in a change of 37% (45% among films), against a bar of 15% and 90% for predicting no change", "least_change_taken_as_resolved": "45%"}, "Tauc gap": {"bar": "missed, with an error in a change of 23%, against a bar of 9% and 39% for predicting no change", "least_change_taken_as_resolved": "26%"}, "mean bond length": {"bar": "missed, with an error in a change of 2.7% among films, against a bar of 2% and 22% for predicting no change", "least_change_taken_as_resolved": "4%"}, "mean coordination number": {"bar": "missed, with an error in a change of 13% (15% among films), against a bar of 10% and 69% for predicting no change", "least_change_taken_as_resolved": "17%"}}}, "atoms_in_the_cell": {"B": 6, "O": 67, "Si": 29}, "density_g_per_cm3": 2.125, "youngs_modulus_gpa": 42.12, "mean_coordination": 3.8, "mean_bond_length_angstrom": 1.585, "formation_energy_ev_per_atom": -2.893, "static_dielectric_constant": 3.677, "refractive_index": 1.454, "tauc_gap_ev": 8.572, "bulk_modulus_gpa": 33.829, "shear_modulus_gpa": 16.294, "electronic_dielectric_constant": 2.094, "hse06_gap_between_levels_at_gamma_ev": 7.198, "failures": [], "structure_from_the_learned_potential": {"cubic_cell_side_angstrom": 11.519, "positions_angstrom": {"B": [[10.088, 8.579, 4.666], [3.316, 1.103, 0.61], [1.164, 3.557, 10.751], [9.182, 3.398, 7.825], [10.494, 11.02, 5.423], [9.977, 11.165, 1.389]], "O": [[2.895, 0.512, 4.408], [10.487, 9.873, 4.69], [0.502, 4.221, 9.76], [4.646, 7.49, 6.445], [2.417, 6.548, 10.914], [10.096, 5.97, 10.066], [6.98, 3.03, 11.044], [4.801, 5.211, 10.581], [5.597, 3.272, 8.825], [6.891, 0.996, 9.358], [10.357, 9.856, 1.575], [6.583, 9.124, 4.922], [3.045, 8.088, 1.465], [10.168, 4.344, 7.92], [2.171, 10.363, 2.475], [4.944, 4.906, 5.745], [9.528, 2.972, 11.383], [6.943, 6.594, 5.722], [9.138, 2.559, 6.756], [2.575, 7.627, 7.993], [5.811, 5.759, 8.042], [2.005, 8.138, 3.831], [8.993, 8.159, 5.355], [9.255, 9.375, 8.682], [1.419, 3.407, 3.19], [10.857, 2.68, 4.728], [0.61, 2.518, 11.426], [0.661, 0.921, 3.216], [3.591, 4.661, 3.572], [11.503, 11.215, 6.326], [8.112, 5.365, 11.518], [3.708, 0.93, 10.988], [10.853, 7.668, 3.968], [3.007, 9.643, 6.226], [10.758, 0.537, 0.692], [6.722, 11.478, 0.284], [10.662, 2.736, 2.123], [6.614, 10.338, 2.605], [0.781, 7.545, 6.055], [8.231, 2.539, 4.313], [6.651, 1.471, 2.47], [0.509, 7.772, 0.879], [0.44, 9.136, 8.005], [7.237, 8.503, 7.392], [8.924, 11.209, 10.475], [3.337, 4.892, 8.764], [4.458, 2.477, 4.993], [7.865, 7.401, 9.788], [4.265, 9.709, 8.211], [9.548, 0.453, 5.191], [4.118, 0.58, 6.759], [6.859, 9.857, 9.655], [10.963, 9.42, 10.653], [8.229, 3.288, 8.791], [1.176, 5.718, 4.273], [4.383, 9.269, 3.452], [9.423, 7.674, 0.405], [5.425, 11.47, 4.607], [11.018, 11.363, 8.884], [8.815, 0.113, 1.94], [6.08, 3.852, 3.556], [1.993, 11.309, 8.048], [2.432, 3.922, 11.088], [0.299, 6.404, 8.292], [2.94, 1.254, 1.858], [8.014, 3.643, 1.904], [1.903, 5.693, 1.795]], "Si": [[10.721, 2.168, 0.609], [0.824, 7.274, 4.494], [3.156, 5.2, 10.388], [0.508, 10.741, 7.78], [3.688, 8.501, 7.222], [8.845, 6.62, 10.826], [3.369, 10.819, 7.366], [7.77, 8.752, 8.886], [7.252, 2.857, 3.073], [1.001, 7.669, 7.626], [2.155, 0.359, 3.0], [11.01, 5.214, 8.998], [7.203, 0.094, 1.819], [10.061, 10.354, 9.696], [2.041, 4.888, 3.194], [2.931, 8.972, 2.823], [4.975, 4.753, 8.991], [10.716, 8.655, 0.534], [8.172, 3.781, 0.317], [9.444, 2.075, 5.259], [0.138, 2.46, 3.35], [5.585, 6.167, 6.49], [6.918, 2.607, 9.479], [5.729, 10.035, 3.915], [4.755, 3.967, 4.452], [4.257, 0.904, 5.178], [1.955, 7.035, 0.878], [7.295, 11.269, 10.314], [7.462, 8.132, 5.831]]}}, "structure_relaxed_by_dft": {"cubic_cell_side_angstrom": 11.509, "positions_angstrom": {"B": [[10.093, 8.568, 4.657], [3.335, 1.115, 0.595], [1.17, 3.545, 10.734], [9.168, 3.394, 7.822], [10.503, 11.011, 5.423], [9.959, 11.159, 1.397]], "O": [[2.894, 0.514, 4.395], [10.494, 9.861, 4.698], [0.512, 4.226, 9.753], [4.643, 7.485, 6.434], [2.4, 6.542, 10.905], [10.106, 5.979, 10.07], [6.962, 3.015, 11.033], [4.798, 5.213, 10.571], [5.574, 3.266, 8.812], [6.88, 0.989, 9.337], [10.326, 9.845, 1.593], [6.584, 9.105, 4.918], [3.046, 8.078, 1.462], [10.15, 4.343, 7.929], [2.156, 10.338, 2.484], [4.935, 4.897, 5.747], [9.517, 2.96, 11.354], [6.946, 6.58, 5.72], [9.133, 2.552, 6.753], [2.576, 7.626, 7.983], [5.808, 5.761, 8.038], [2.021, 8.104, 3.834], [9.0, 8.148, 5.353], [9.247, 9.379, 8.677], [1.419, 3.397, 3.174], [10.847, 2.684, 4.718], [0.611, 2.501, 11.398], [0.652, 0.913, 3.207], [3.588, 4.659, 3.566], [11.504, 11.214, 6.336], [8.104, 5.348, 11.492], [3.752, 0.997, 10.966], [10.854, 7.658, 3.947], [3.006, 9.65, 6.221], [10.745, 0.529, 0.689], [6.707, 11.475, 0.285], [10.656, 2.734, 2.105], [6.606, 10.332, 2.603], [0.776, 7.56, 6.049], [8.221, 2.533, 4.31], [6.626, 1.477, 2.473], [0.499, 7.767, 0.893], [0.44, 9.134, 8.015], [7.237, 8.492, 7.385], [8.908, 11.204, 10.476], [3.326, 4.898, 8.753], [4.468, 2.473, 4.967], [7.865, 7.392, 9.776], [4.276, 9.705, 8.202], [9.552, 0.452, 5.186], [4.111, 0.596, 6.754], [6.848, 9.845, 9.649], [10.94, 9.414, 10.66], [8.198, 3.288, 8.774], [1.174, 5.7, 4.285], [4.381, 9.256, 3.456], [9.403, 7.663, 0.419], [5.424, 11.448, 4.619], [11.012, 11.364, 8.894], [8.799, 0.134, 1.939], [6.085, 3.869, 3.552], [2.001, 11.303, 8.062], [2.438, 3.916, 11.08], [0.295, 6.4, 8.275], [2.937, 1.226, 1.84], [8.018, 3.626, 1.895], [1.895, 5.692, 1.799]], "Si": [[10.712, 2.158, 0.592], [0.824, 7.26, 4.493], [3.15, 5.201, 10.381], [0.513, 10.741, 7.789], [3.689, 8.501, 7.212], [8.839, 6.611, 10.82], [3.374, 10.821, 7.369], [7.766, 8.745, 8.879], [7.245, 2.859, 3.07], [0.998, 7.668, 7.621], [2.146, 0.349, 2.991], [11.005, 5.212, 8.995], [7.187, 0.102, 1.821], [10.051, 10.353, 9.698], [2.036, 4.88, 3.193], [2.932, 8.954, 2.826], [4.965, 4.752, 8.98], [10.694, 8.648, 0.553], [8.161, 3.766, 0.307], [9.438, 2.072, 5.255], [0.134, 2.456, 3.338], [5.583, 6.161, 6.482], [6.897, 2.6, 9.465], [5.73, 10.019, 3.915], [4.755, 3.969, 4.443], [4.255, 0.903, 5.169], [1.946, 7.033, 0.881], [7.279, 11.261, 10.306], [7.471, 8.119, 5.824]]}}, "run_times": ["melt and quench on the learned potential PET-MAD-S 1.6, 2 runs (102 atoms): 2,970 to 3,012 s each on 4 vCPUs (Intel Xeon).", "r²SCAN+rVV10 relaxation in VASP, 6 runs (97 to 102 atoms): 236 to 452 s each on 16 vCPUs (AMD EPYC, Intel Xeon).", "r²SCAN response to a field in VASP, 4 runs (97 to 102 atoms): 976 to 2,209 s each on 16 vCPUs (AMD EPYC).", "r²SCAN response to a field in VASP (again, by damped steps, as the Born charges had missed their sum rule), 4 runs (97 to 102 atoms): 1,609 to 3,538 s each on 16 vCPUs (AMD EPYC, Intel Xeon).", "r²SCAN+rVV10 force constants in VASP, 4 runs (97 to 102 atoms): 440 to 797 s each on 16 vCPUs (AMD EPYC, Intel Xeon).", "r²SCAN+rVV10 elastic constants in VASP, 6 runs (97 to 102 atoms): 804 to 1,221 s each on 16 vCPUs (AMD EPYC, Intel Xeon).", "HSE06 levels in VASP, 4 runs (97 to 102 atoms): 103 to 170 s each on 16 vCPUs (AMD EPYC, Intel Xeon).", "r²SCAN optical spectrum in VASP, 4 runs (97 to 102 atoms): 364 to 620 s each on 16 vCPUs (AMD EPYC).", "melt and quench on the learned potential PET-MAD-S 1.6 (with VASP's single points, to correct its pressure), 4 runs (97 to 102 atoms): 2,689 to 2,757 s each on 4 vCPUs (Intel Xeon)."]}